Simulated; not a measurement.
{"formula": "SrPdGa", "space_group": "P2_1/c", "property": "optical response and colour of a metal", "method": {"name": "r²SCAN", "program": "dft", "known_error": "In our tests on 21 metals, its reflectance near 633 nm missed the measured one by 4 percentage points in the median, but by 19 to 28 in copper, TiN and AuAl₂, and in an earlier test by 38 in VN."}, "notes": ["The spectrum is that of independent particles, without local fields or spin–orbit coupling. The free electrons' damping isn't calculated, but taken as 0.1 eV. The transitions between bands are smeared by 0.1 eV, and their lifetimes, which would smooth peaks and dips, are left out.", "A reflectance is a flat surface's at normal incidence, and the colour is that of its mirror reflection in daylight. They and ε are means over polarisations. The film is free-standing and has that mean ε, and the sunlight is AM1.5G. The sphere is far smaller than the wavelength, and a value for a range is a mean over photon energy.", "The lowest plasmon is taken as the first energy at which ε₁ rises through zero with an ε₂ under 2, or under 5 if that zero is sharp. The strongest peak of energy loss can lie far higher. Over 8 eV ε₁ often grazes zero, so the plasmon can be many eV wide, and another zero could have counted. Its energy hasn't been tested against measurement."], "caution": "The crystal's structure or ground state is in some doubt; see the notes after the results.", "values": {"unscreened_plasma_energy_of_free_electrons_eV": 2.29, "least_unscreened_plasma_energy_over_polarisations_eV": 2.1, "polarisation_of_plasmon_and_onset": "in the direction in which the crystal conducts best", "lowest_plasmon_eV": 11.53, "interband_onset_eV": null, "reflectance_percent": {"450 nm": 51, "550 nm": 56, "633 nm": 62, "650 nm": 63}, "permittivity_at_633_nm": {"ε1": -8.0, "ε2": 14}, "interband_ε2": {"0.5 eV": 72, "0.75 eV": 54, "1 eV": 35, "1.25 eV": 23, "1.5 eV": 21, "2 eV": 14, "3 eV": 7.6, "5 eV": 4.2}, "plasmonic_quality_−ε1/ε2_at_633_nm": 0.55, "colour_CIELAB": {"L*": 80, "a*": 3, "b*": 6, "C*": 7}, "sunlight_absorbed_by_an_opaque_piece_percent": 40, "daylight_through_a_10_nm_film_percent": 36, "width_of_hyperbolic_range_eV": 0.0, "absorption_of_a_small_sphere_in_water_um2_per_um3": {"400 to 700 nm": 26, "700 to 1350 nm": 5.9}, "mean_interband_ε2_from_800_to_2500_nm": 38}, "structure": {"cell": {"a": 6.191, "b": 6.283, "c": 8.12, "beta": 115.52}, "sites": [["Sr", "4e", 0.2048, 0.1433, 0.3844], ["Pd", "4e", 0.3896, 0.6048, 0.3107], ["Ga", "4e", 0.2479, 0.6387, 0.5542]], "relaxed_in": "r²SCAN", "starting_structure": "a guess, made by putting other elements into another crystal's structure, and relaxing or resizing it with learned potentials"}, "ground_state": {"method": "r²SCAN", "program": "dft", "energy_above_hull_meV_per_atom": 0, "magnetic_order": "none"}, "notes_on_the_results": {"notes": ["The free electrons' plasma energy is 2.29 eV (2.5 at 15° from a, 2.3 along b and 2.1 at 41° from c). The plasmon is given for light polarised in the direction in which the crystal conducts best. That polarisation's ε₁ first rises through zero at 0.60 eV, but with an ε₂ of 73 that is too damped to count as a plasmon. The lowest zero that is sharp, or has little loss, is the plasmon at 11.53 eV.", "Up to 8 eV, the mean ε₂ of the transitions between bands has a local peak of 5.1 at 4.4 eV. For light polarised in the direction in which the crystal conducts best, the ε₂ of the transitions between bands is already over 1 at 0.3 eV, the lowest energy that is looked at, so no onset is given. A clear window, in which it stays under 1 just above the plasmon, is looked for only where the plasmon lies under 5 eV.", "At 633 nm, depending on the polarisation, the reflectance runs from 58 to 67%, a contrast of 9 points.", "Between 0.5 and 5 eV, a small sphere of it in water absorbs with its most prominent peak at 3.78 eV, where its cross-section for each volume is 73 μm² per μm³ and ε is −2.3 + 4.2i for the polarisation that absorbs most. The sphere's plasmon needs ε₁ near −3.5 and a small ε₂.", "From 3.83 eV to 4.53 eV, ε₁ is negative for one polarisation and positive for another, and that is the widest of several such stretches. But to count as hyperbolic it has to be larger in size than ε₂ in both, and no such range is 0.05 eV wide. Within that stretch it comes nearest at 4.12 eV, where ε is −0.98 + 4.4i nearly perpendicular to the ab plane and 0.82 + 5.1i at 6° from a.", "The remaining notes are on the crystal's structure and ground state.", "Learned potentials relaxed some other structures of this formula and put them higher, and DFT didn't calculate them, so one may still be lower."]}, "run_times": {"this_property": ["r²SCAN single point with independent-particle optics (12 atoms, 216 k-points, 108-point k-mesh for the optics, 204 bands, k·p interpolation between the k-points): 67 s on 16 vCPUs (AMD EPYC)."]}}